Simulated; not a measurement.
{"formula": "EuAu2GaAl", "space_group": "P4/nmm", "property": "magnetic ground state among collinear orders", "method": {"name": "r²SCAN", "program": "dft", "known_error": "On compounds whose moments are Eu's in our tests, it told rightly whether a magnet has a net moment or is an antiferromagnet in 40 of 65, gave a net moment to 25 of the 51 antiferromagnets, and gave moments to all 6 that have no magnetic order. Its competing phases and elements may have used any of our builds. Put on one zero, their energies agreed within 0.13 meV per atom in nine of ten, but about one magnetic run in fifty ended in another state."}, "notes": ["The moments are spins alone, and a site's is that within a sphere whose radius is about 0.4 of its atom's shortest bond.", "The values with spin–orbit coupling rest on a further run, with no atom moved and the spins started along c. All the others leave it out.", "r²SCAN puts Eu's filled 4f levels too high, which narrows the gap of a compound of divalent Eu or closes it, and its volume can be 5% too small.", "r²SCAN can choose the wrong magnetic order in a metal."], "caution": "Some of these results are doubtful; see the notes after them.", "structure": {"origin_choice": 2, "cell": {"a": 4.396, "c": 10.668}, "sites": [["Eu", "2c", 0.25, 0.25, 0.2462], ["Au", "2a", 0.75, 0.25, 0], ["Au", "2c", 0.25, 0.25, 0.6283], ["Ga", "2c", 0.25, 0.25, 0.8672], ["Al", "2b", 0.75, 0.25, 0.5]], "relaxed_in": "r²SCAN", "starting_structure": "a calculated one from the Open Quantum Materials Database"}, "values": {"magnetic_order": "antiferromagnetic", "kind_of_order_is_decided_in_this_method": true, "net_moment_μB_per_formula_unit": 0.0, "site_moments_μB": {"Eu": [6.81, -6.81]}, "with_spin_orbit": {"sizes_of_spin_moments_μB": {"Eu": 6.77}}, "without_it_on_the_same_k_points": {"sizes_of_spin_moments_μB": {"Eu": 6.82}}, "list_of_orders": [{"order": "the ground state's order (spins opposed in all of the Eu–Eu pairs at 4.40 Å, half at 6.10 Å, none at 6.22 Å and half at 6.24 Å)", "energy_meV_per_magnetic_atom": -9.8}, {"order": "spins opposed in half of the Eu–Eu pairs at 4.40 Å, half at 6.10 Å, all at 6.22 Å and half at 6.24 Å", "energy_meV_per_magnetic_atom": -4.4}, {"order": "parallel spins", "energy_meV_per_magnetic_atom": 0}, {"order": "spins opposed in none of the Eu–Eu pairs at 4.40 Å, all at 6.10 Å, none at 6.22 Å and all at 6.24 Å", "energy_meV_per_magnetic_atom": 1.4}]}, "ground_state": {"method": "r²SCAN", "program": "dft", "energy_above_hull_meV_per_atom": 0}, "notes_on_the_results": {"notes": ["By their coarse meshes of k-points, the list's energies can be several meV off.", "Spins are opposed in all of the Eu–Eu pairs at 4.40 Å and in half at 6.10 Å. The spins form alternating (110) layers, 3.1 Å apart.", "This is the lowest state found from six collinear starts. The list's distances and energies, per Eu, are from rougher runs with fewer k-points, on the structure relaxed from parallel spins. With the full k-points, and relaxed only where that promised a gain, this state lies 9.2 meV per Eu below parallel spins. Relaxing this order promised next to no gain, so its structure is the one to which the parallel start relaxed. The list leaves out further states, from +1.7 up.", "Spin–orbit coupling takes the ground state's density of states at the Fermi level from 0.63 to 0.89 per eV per atom. So large a change may come from a sharp peak, and is then unreliable."]}}